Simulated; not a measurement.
{"subject": "a clean grain boundary", "material": "Cu (fcc)", "boundary": "Σ19 (116)[1-10] symmetric tilt boundary", "method": "Plane-wave PAW DFT in our DFT code, at 0 K, without vibrations or spin–orbit coupling. The cell is a periodic bicrystal of 84 atoms, with two equivalent boundaries about 12 Å apart. r²SCAN relaxed its atoms (to 0.01 eV/Å, from a shaken start in place of the program's test for saddles) and its third vector, with the other two held at r²SCAN's bulk lattice. The boundary's energy is the bicrystal's excess over the perfect crystal, on the same k-points in the plane. The work of separation is the energy to part one boundary into two faces in the same repeat, so it has no plastic work and no larger reconstruction. The faces are as the cut leaves them, and may keep part of the boundary. r²SCAN relaxed the faces on a coarser mesh, and their energy is on the bicrystal's. The values in PBEsol and RPBE are single points on r²SCAN's structures, scaled evenly to each method's own bulk volume. The bicrystal's mesh has 96 k-points, a Gaussian smearing of 0.15 eV is extrapolated to none, and the smooth cutoff's middle is 450 eV in r²SCAN, 450 eV in PBEsol and 450 eV in RPBE. The search for lower electronic states was on for these energies.", "search": "Potentials only proposed the structures. 7,361 trials, many with annealing, varied the grains' slide and the boundary's number of atoms, in repeats of up to 2 coincidence cells. Most ran on the learned potential NEP89, and the learned potential PET-MAD ranked the best. The first two searches, which were independent, ended on the same energy. r²SCAN relaxed 4 candidates, and this is the lowest that ended soundly, or the simplest within 0.003 J/m² plus 0.7% of it. The cut is the weakest that the potential found among 76 flat and wavy ones, with the two weakest compared in r²SCAN.", "lab_check": "This sort missed its lab check, of clean boundaries in metals. The median of three of our higher-energy boundaries stood for a polycrystal. The energies were measured hot, and ours are at 0 K. Works of separation are unchecked.", "our_tests": "These are of samples from all our crystals. Of 62 boundaries searched again, about three times as long and from other seeds, 4 fell by 3 to 5% in energy and no other by over 1%. In 30, grains 1.7 times as thick changed the energy by 1.3% on average (at most 6.5%), and the excess volume by 0.03 Å (10% of its mean). Relaxing 13 again, with no symmetry and the program's own tolerances and test for saddles, left 12 within 0.5%, while one grain of the other transformed. On six, VASP's r²SCAN was within 3% of our DFT code's in the work of separation, and in the energy within 4%, or 0.003 J/m² for a twin of 0.02.", "doubts": ["Some of these results are doubtful; see the notes after them."], "geometry": {"relation": "The upper grain is the lower one turned by 180° about the boundary's normal.", "disorientation_deg": 26.5, "lower_grain's_directions": {"x": "[1-10]", "y": "[33-1]"}, "r²SCAN_lattice_constants_A": [3.576, 3.576, 3.576], "in_series": ["symmetric tilt about [1-10], at 26.5° (the tilt angle, which is 0° on (001))"]}, "boundary_energy_J_m2": {"r²SCAN": 0.765, "PBEsol": 0.786, "RPBE": 0.617}, "work_of_separation_J_m2": {"r²SCAN": 3.09, "PBEsol": 3.25, "RPBE": 2.17}, "agreement": "The methods agree on the sign of the boundary's energy, and span 22% of r²SCAN's value. The methods agree on the sign of the work of separation, and span 35% of r²SCAN's value.", "r²SCAN_form": {"about": "A bond joins atoms within 3.05 Å. An atom is disturbed if its nearest shells, of twelve or more atoms, lie, as a root mean square, over a tenth of the shortest bond from their places in either grain. A hole's radius is the distance from its middle to the nearest nucleus. Counts are for one boundary.", "excess_volume_A3_per_A2": 0.17, "repeat_in_coincidence_cells": 1, "repeat's_area_A2": 39.4, "the_boundary's_plane_is": "a glide plane", "disturbed_atoms_per_nm2": 71.1, "net_bonds_missing_per_nm2": 5.1, "bonds_cut_in_separation_per_nm2": 60.9, "shortest_distances_A": {"bicrystal": {"Cu–Cu": 2.34}, "bulk": {"Cu–Cu": 2.53}}, "roomiest_hole's_radius_A": {"bicrystal": 1.91, "bulk": 1.79}}, "r²SCAN_sites": {"about": "The 12 most disturbed of the boundary's unlike sites, and then the bulk's.", "columns": ["element", "height_over_the_boundary_A", "in_each_repeat", "bonds", "shortest_bond_A", "mean_bond_A", "voronoi_volume_A3", "bader_charge_e"], "rows": [["Cu", 2.4, 2, 12, 2.49, 2.58, 12.2, 0.03], ["Cu", 0.46, 2, 11, 2.34, 2.47, 11.0, -0.04], ["Cu", 3.19, 2, 12, 2.5, 2.53, 11.5, -0.01], ["Cu", 2.24, 2, 12, 2.34, 2.55, 11.5, 0.0], ["Cu", 1.62, 2, 12, 2.46, 2.54, 11.5, -0.02], ["Cu", 1.15, 2, 12, 2.37, 2.52, 11.1, -0.03], ["Cu", 0.66, 2, 12, 2.5, 2.57, 12.0, 0.03], ["Cu", 0.1, 2, 12, 2.46, 2.55, 11.7, 0.0], ["Cu", 4.82, 2, 11, 2.41, 2.5, 11.6, -0.01], ["Cu", 4.24, 2, 11, 2.41, 2.51, 11.7, 0.0], ["Cu", 1.91, 2, 12, 2.51, 2.57, 12.0, 0.03], ["Cu", 2.92, 2, 11, 2.37, 2.49, 11.2, -0.03], ["Cu", "bulk", null, 12, 2.53, 2.53, 11.4, 0.0]]}, "r²SCAN_other_forms": [{"repeat_in_coincidence_cells": 1, "boundary_energy_J_m2": 0.779, "excess_volume_A3_per_A2": 0.22}], "r²SCAN_structure": {"about": "The relaxed bicrystal, in Cartesian Å. One boundary lies at z = 12.35, and the other at about 0.", "cell": [[2.528, 0.0, 0.0], [0.0, 15.586, 0.0], [0.0, 0.0, 24.694]], "atoms": ["Cu 0.00 5.13 0.10", "Cu 1.26 7.26 0.46", "Cu 1.26 9.76 0.66", "Cu 1.26 0.70 1.15", "Cu 1.26 3.25 1.26", "Cu 0.00 11.69 1.62", "Cu 0.00 14.21 1.91", "Cu 1.26 5.73 2.24", "Cu 0.00 8.16 2.40", "Cu 0.00 1.64 2.92", "Cu 1.26 10.22 3.19", "Cu 0.00 4.00 3.43", "Cu 1.26 12.75 3.55", "Cu 1.26 15.29 3.91", "Cu 0.00 6.47 4.24", "Cu 0.00 8.81 4.82", "Cu 1.26 2.33 4.87", "Cu 0.00 11.23 5.18", "Cu 1.26 4.74 5.48", "Cu 0.00 13.70 5.51", "Cu 0.00 0.55 6.02", "Cu 1.26 7.24 6.33", "Cu 1.26 9.68 6.84", "Cu 0.00 3.05 6.87", "Cu 1.26 12.14 7.17", "Cu 0.00 5.46 7.47", "Cu 1.26 14.57 7.52", "Cu 1.26 1.32 8.10", "Cu 0.00 8.09 8.43", "Cu 0.00 10.63 8.80", "Cu 1.26 3.79 8.92", "Cu 0.00 13.15 9.16", "Cu 1.26 6.15 9.43", "Cu 1.26 15.22 9.95", "Cu 0.00 2.06 10.11", "Cu 1.26 9.16 10.43", "Cu 1.26 11.69 10.73", "Cu 0.00 4.54 11.09", "Cu 0.00 7.09 11.20", "Cu 0.00 13.62 11.69", "Cu 0.00 0.54 11.89", "Cu 1.26 2.66 12.25", "Cu 0.00 10.45 12.44", "Cu 1.26 8.33 12.81", "Cu 1.26 5.83 13.01", "Cu 1.26 14.88 13.50", "Cu 1.26 12.34 13.60", "Cu 0.00 3.89 13.96", "Cu 0.00 1.37 14.26", "Cu 1.26 9.85 14.59", "Cu 0.00 7.42 14.74", "Cu 0.00 13.94 15.27", "Cu 1.26 5.36 15.54", "Cu 0.00 11.59 15.78", "Cu 1.26 2.84 15.90", "Cu 1.26 0.30 16.26", "Cu 0.00 9.12 16.59", "Cu 0.00 6.77 17.17", "Cu 1.26 13.26 17.22", "Cu 0.00 4.35 17.53", "Cu 1.26 10.85 17.82", "Cu 0.00 1.89 17.86", "Cu 0.00 15.04 18.37", "Cu 1.26 8.34 18.67", "Cu 1.26 5.91 19.18", "Cu 0.00 12.53 19.22", "Cu 1.26 3.44 19.51", "Cu 0.00 10.12 19.82", "Cu 1.26 1.02 19.87", "Cu 1.26 14.26 20.45", "Cu 0.00 7.50 20.78", "Cu 0.00 4.95 21.14", "Cu 1.26 11.79 21.26", "Cu 0.00 2.43 21.50", "Cu 1.26 9.44 21.77", "Cu 1.26 0.37 22.30", "Cu 0.00 13.53 22.45", "Cu 1.26 6.42 22.78", "Cu 1.26 3.90 23.08", "Cu 0.00 11.04 23.44", "Cu 0.00 8.50 23.55", "Cu 0.00 1.96 24.03", "Cu 0.00 15.05 24.23", "Cu 1.26 12.93 24.60"]}, "notes_on_the_results": {"doubts": ["Few or none of the search's random starts led straight to this form, so a lower one may well exist.", "A lower candidate was set aside, since its grains had distorted to their middles or its relaxation hadn't ended.", "With all its atoms free, the cleaved cell's thin grains or its second boundary changed, and r²SCAN's work of separation was 2.89 J/m². So the half of it around that boundary was held, which can leave the work a few per cent high.", "On the final mesh the cleaved cell has a force of 0.2 eV/Å left, counting its held atoms.", "The grains are distorted even in their middles (an atom's neighbours lie up to 0.18 Å from their places), so the two boundaries interact. ", "Its other forms may differ from it only in their grains' thickness."]}, "run_times": ["search for the boundary's low forms, on the learned potential NEP89 (in LAMMPS) and the learned potential PET-MAD, 6 runs: 908 to 1,414 s each on 16 vCPUs (AMD EPYC).", "r²SCAN relaxation of the bulk, in our DFT code (1 atoms): 13 s on 16 vCPUs (AMD EPYC).", "r²SCAN relaxation of one form of the boundary, with single points of it and of the perfect crystal, in our DFT code, 4 runs (84 to 96 atoms): 268 to 589 s each on 16 vCPUs (AMD EPYC).", "r²SCAN single points of the bicrystal and the perfect crystal, in our DFT code, 2 runs (43 to 94 atoms): 1,056 to 1,636 s each on 16 vCPUs (AMD EPYC).", "search for the weakest cut, on the learned potential PET-MAD, 2 runs (84 atoms): 59 to 78 s each on 16 vCPUs (Intel Xeon).", "r²SCAN relaxation and single point of the cleaved cell, in our DFT code, 4 runs (84 atoms): 958 to 1,539 s each on 16 vCPUs (AMD EPYC).", "PBEsol relaxation of the bulk, in our DFT code (1 atoms): 12 s on 16 vCPUs (AMD EPYC).", "PBEsol single points of the bicrystal and the perfect crystal, in our DFT code (43 atoms): 773 s on 16 vCPUs (AMD EPYC).", "PBEsol single point of the cleaved cell, in our DFT code (84 atoms): 495 s on 16 vCPUs (AMD EPYC).", "RPBE relaxation of the bulk, in our DFT code (1 atoms): 13 s on 16 vCPUs (AMD EPYC).", "RPBE single points of the bicrystal and the perfect crystal, in our DFT code (43 atoms): 869 s on 16 vCPUs (AMD EPYC).", "RPBE single point of the cleaved cell, in our DFT code (84 atoms): 427 s on 16 vCPUs (AMD EPYC)."]}